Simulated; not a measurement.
{"formula": "EuGdAgTe3", "space_group": "P2_1/m", "property": "electric field gradients and quadrupole couplings", "method": {"name": "r²SCAN+rVV10", "program": "dft", "known_error": "In our tests on 74 crystals, none a known magnet or with a U, 83 quadrupole couplings lay typically 10% from the measured ones, but small ones can be far off, and in four salts with nearly degenerate d orbitals Fe's Mössbauer splittings were mostly 1.6 to 3 times too large."}, "notes": ["The gradients are for atoms at rest. Vzz is the tensor's principal value of largest size. A coupling is the size of eQVzz/h, for the isotope's tabulated quadrupole moment Q (Stone, IAEA, INDC(NDS)-0833, 2021). A site's number counts its element's sites in the structure's order.", "Spin–orbit coupling is left out, which can move the gradients at and beside Eu, Gd and Te. In our tests it moved some heavy elements' by next to nothing, and Bi's in Bi₂Se₃ by over half.", "The gradient at Gd is less sure than the known error says: in our tests on three metals, Gd's was 0.4 to 1.6 times the measured one.", "We haven't compared a gradient at Eu with measurement, so the known error doesn't cover it.", "The gradients are those of the magnetic state, whose order, uneven filling of the orbitals or slight distortion can give a site a gradient or an asymmetry that the structure's symmetry forbids. Where it makes a site's atoms differ, the largest is given. An NQR line leaves out the hyperfine field of that order, which would split it.", "The remaining notes are on the crystal's structure and ground state.", "r²SCAN can make the volume of a compound of divalent Eu 5% too small."], "caution": "Some of these results are doubtful; see the notes after them.", "values": {"sites": {"Ag": {"Vzz_1e21_V_per_m2": 1.76, "asymmetry": 0.23}, "Eu": {"Vzz_1e21_V_per_m2": -5.02, "asymmetry": 0.16, "Vzz_axis": "along b", "isotope": "151Eu", "quadrupole_coupling_size_MHz": 110, "highest_NQR_line_MHz": 32.7}, "Gd": {"Vzz_1e21_V_per_m2": -3.17, "asymmetry": 0.47, "isotope": "155Gd", "quadrupole_coupling_size_MHz": 97.2, "highest_NQR_line_MHz": 50.4}, "Te1": {"Vzz_1e21_V_per_m2": 14.0, "asymmetry": 0.16}, "Te2": {"Vzz_1e21_V_per_m2": -3.71, "asymmetry": 0.03}, "Te3": {"Vzz_1e21_V_per_m2": 20.0, "asymmetry": 0.89}}}, "structure": {"cell": {"a": 8.833, "b": 4.377, "c": 9.845, "beta": 103.64}, "sites": [["Ag", "2e", 0.0824, 0.25, 0.0808], ["Eu", "2e", 0.1926, 0.25, 0.7477], ["Gd", "2e", 0.677, 0.25, 0.6679], ["Te", "2e", 0.0883, 0.25, 0.3692], ["Te", "2e", 0.5717, 0.25, 0.3409], ["Te", "2e", 0.7399, 0.25, 0.9884]], "relaxed_in": "r²SCAN+rVV10", "starting_structure": "a calculated one from the Open Quantum Materials Database"}, "ground_state": {"method": "r²SCAN+rVV10", "program": "dft", "energy_above_hull_meV_per_atom": 0, "magnetic_order": "ferromagnetic", "kind_of_order_is_decided_in_this_method": false}, "notes_on_the_results": {"notes": ["At Ag, Gd, Te1, Te2 and Te3, a coarser mesh of k-points may change the gradient by up to a quarter, or by 0.04 × 10²¹ V/m² where it is small.", "Where the asymmetry is near 1, Vzz's sign and axis say little.", "The remaining notes are on the crystal's structure and ground state.", "The crystal's relaxation moved far from the starting structure.", "The magnetic order is undecided, since the lowest states are too close to rank with confidence.", "r²SCAN puts europium's filled 4f states too high, which often closes a gap, and then makes its magnetic order unreliable. In that functional the crystal's electrons nearly fill whole bands, so the real one may well be a semiconductor.", "Spin–orbit coupling takes the ground state's density of states at the Fermi level from 0.15 to 0.00 per eV per atom.", "r²SCAN+rVV10 can choose the wrong magnetic order in a metal."]}, "run_times": {"this_property": ["r²SCAN+rVV10 single point with electric field gradients, 2 runs (12 atoms, spin-polarised): 2.6 min (240 k-points) and 4.8 min (540 k-points) on 16 vCPUs (Intel Xeon)."]}}